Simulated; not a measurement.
{"formula": "ZnGa4", "space_group": "P4/mmm", "property": "Bader charges", "method": {"name": "r²SCAN, with Bader's analysis of the density", "program": "our DFT code", "known_error": "In our tests on over 100 crystals, our DFT code's and VASP's mean charges of an element differed by 0.01 e in the median, and by about 0.3 e at most, in perchlorates, where our DFT code's match a calculation with all the electrons."}, "notes": ["A Bader charge is not an oxidation state: in a salt it's usually smaller, and in an alloy it also counts how the atoms share the space.", "Our own script averages the atoms' charges, and gives any maximum of the density on a bond between two like atoms of a non-metal or metalloid to those atoms.", "Electrons between the atoms, as in an electride, count as an atom's unless the density has a maximum there."], "caution": "The crystal's structure or ground state is in some doubt; see the notes after the results.", "structure": {"cell": {"a": 5.883, "c": 2.673}, "sites": [["Zn", "1a", 0, 0, 0], ["Ga", "4k", 0.2778, 0.2778, 0.5]], "relaxed_in": "r²SCAN", "starting_structure": "a calculated one from the Alexandria database"}, "values": {"mean_charges_e": {"Zn": -0.05, "Ga": 0.01}, "mean_basin_volumes_Å3": {"Zn": 14.7, "Ga": 19.5}}, "ground_state": {"method": "r²SCAN", "program": "our DFT code", "energy_above_hull_meV_per_atom": 98, "magnetic_order": "none"}, "notes_on_the_results": {"notes": ["The remaining notes are on the crystal's structure and ground state.", "The crystal's relaxation moved far from the starting structure.", "The crystal's relaxation began in space group P4/mcc with 10 atoms in the primitive cell, and ended within 0.03 Å of the higher symmetry of space group P4/mmm."]}, "run_times": {"this_property": ["Our DFT code, r²SCAN single point with Bader charges (5 atoms, 900 k-points): 9 s on 4 vCPUs (AMD EPYC)."]}}